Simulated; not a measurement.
{"formula": "Y5InSe4", "space_group": "I4/m", "property": "electric field gradients and quadrupole couplings", "method": {"name": "r²SCAN+rVV10", "program": "dft", "known_error": "In our tests on 74 crystals, 83 quadrupole couplings of various elements lay typically 10% from the measured ones, and within 25% four times in five, though small ones can be far off."}, "notes": ["The gradients are for atoms at rest. Vzz is the tensor's principal value of largest size. A coupling is the size of eQVzz/h, for the isotope's tabulated quadrupole moment Q (Stone, IAEA, INDC(NDS)-0833, 2021). A site's number counts its element's sites in the structure's order.", "Spin–orbit coupling is left out, which can move the gradients at and beside In. In our tests it moved some heavy elements' by next to nothing, and Bi's in Bi₂Se₃ by over half."], "caution": "Some of these results are doubtful; see the notes after them.", "values": {"sites": {"Y1": {"Vzz_1e21_V_per_m2": -8.3, "asymmetry": 0.0}, "Y2": {"Vzz_1e21_V_per_m2": -5.04, "asymmetry": 0.02}, "In": {"Vzz_1e21_V_per_m2": 3.24, "asymmetry": 0.0, "Vzz_axis": "along c (towards a neighbouring Y)", "isotope": "115In", "quadrupole_coupling_size_MHz": 60.5, "highest_NQR_line_MHz": 10.1}, "Se": {"Vzz_1e21_V_per_m2": -1.73, "asymmetry": 0.74}}}, "structure": {"cell": {"a": 9.245, "c": 5.836}, "sites": [["Y", "2a", 0, 0, 0], ["Y", "8h", 0.1972, 0.3997, 0], ["In", "2b", 0, 0, 0.5], ["Se", "8h", 0.1001, 0.6983, 0]], "relaxed_in": "r²SCAN+rVV10", "starting_structure": "a calculated one from the Alexandria database"}, "ground_state": {"method": "r²SCAN+rVV10", "program": "dft", "energy_above_hull_meV_per_atom": 0, "magnetic_order": "none"}, "notes_on_the_results": {"notes": ["By Löwdin's projections, In's p orbital along the axis of Vzz holds 0.90 electrons, and the two across it 0.96 each on average. These counts move charge from anions to cations, so they compare only between sites with like neighbours, and to about 0.03 electron. In our tests an imbalance of under 0.2 electron followed the gradient poorly.", "At Y1, Y2 and Se, a coarser mesh of k-points may change the gradient by up to a quarter, or by 0.04 × 10²¹ V/m² where it is small."]}, "run_times": {"this_property": ["r²SCAN+rVV10 single point with electric field gradients, 2 runs (10 atoms): 16 s (768 k-points) and 26 s (2,048 k-points) on 16 vCPUs (AMD EPYC).", "r²SCAN+rVV10 single point (10 atoms, 360 k-points): 14 s on 16 vCPUs (AMD EPYC).", "Together these used 15 vCPU-minutes."]}}